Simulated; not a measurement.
{"property": "binding of a point defect to a dislocation", "host": "AlN", "host_structure": "wurtzite", "dislocation": "threading mixed (a+c) dislocation", "burgers_vector": "1/3⟨11-23⟩, 5.87 Å long", "line": "[0001]", "glide_plane": "{1-100}", "form": "a bonding that the learned potential proposed, split or spread over 8 Å", "defect": "Se in place of N", "series": ["Substitutes for N, and its vacancy, at the threading mixed (a+c) dislocation in AlN, by defect", "Se in place of N at the dislocations of AlN, by dislocation"], "definition": "The defect's energy in the perfect crystal less that at its best place found at the core, each over the same cell without it, so that a positive value means attraction. The defect is defined by the atoms added and removed, and may take any shape. The main value has the Fermi level at the middle of each method's own gap, and on each side the charge that HSE06 makes stable there, among those found. The cores' own bands keep their filling.", "cell": "A periodic cell of 672 atoms, 10.0 Å long along the line, has two straight dislocations of opposite sign. Each lies 17 Å from the nearest other, and the cell was strained to cancel its mean stress, except along the line. One dislocation takes the defect.", "method": "Plane-wave PAW DFT in our DFT code, at 0 K, with no vibrations or spin–orbit coupling. Every run has a cutoff of 330 eV (the middle of its fade, and below the program's default for many elements) and Gaussian smearing of 0.01 eV. r²SCAN relaxed the structures, at its own lattice. The values in HSE06 and a dielectric-dependent r²SCAN hybrid (23.6% exact exchange, which is 1/ε∞ in r²SCAN) are single points on those. Each supercell's energy follows our DFT code's search for lower electronic states, magnetic ones included. The reference is a perfect supercell of 672 atoms with the same length along the line. Forces are under 0.02 eV/Å, at the k-point (¼, ¼, ¼). Charged cells have Kumagai and Oba's correction, with r²SCAN's static permittivity (a mean of 8.2), and the two cells are aligned by the potential at the atoms farthest from the cores. A charge counts only where our own test finds its carriers bound to the defect, and not spread through the cell or along a core. A carrier that only a hybrid's own relaxation would trap is missed.", "search": "At the core the learned potential PET-MAD made 65 relaxations, from unlike sites and from random leaps. At each charge of the main search another learned potential relaxed 45 starts. DFT relaxed 12 structures: the lowest of those and some sites picked for their strain or bonding, and at other charges its own lowest and some with a bond opened. The perfect crystal was searched likewise, with 3 in DFT.", "known_errors": "This kind of calculation missed its small check against measurements. In Si, r²SCAN binds neutral O 44% and neutral B 90% more strongly than measured, and neutral Au 53% more weakly, though measurements average over sites. A weaker check of sites, mostly against images of nitride alloys, passed with 9 of 10: in eight cases in GaN, AlN and diamond (four from one experiment) r²SCAN puts the solute on the observed side of the core, as its size alone would, and in GaN it picks the dislocation that gathers more Al, but not the one that gathers more Mg. Binding energies in other hosts, and the charge levels, are unchecked. In 15 repeats, a cell with 1.8 times the atoms changed r²SCAN's binding by 0.025 eV (3%) on average, and by up to 0.08 eV (20%) for a charged dopant in GaAs. In 5, a longer line changed it by 0.016 eV (1%) on average. In 29 random cases, two searches from different seeds, one twice as wide and neither with exchanges of atoms, gave main values within 0.05 eV in 25. For a vacancy and an interstitial in SiC they differed by 0.6 and 0.7 eV (19 and 66%). In 6 cases the energy at some charge differed by over 0.1 eV, so the other charges and the levels are less sure. On 67 bindings in 14 semiconductors, r²SCAN in VASP differed by 0.024 eV (2%) on average, and at most by 0.18 eV (43%), for Cu in InP. That leaves out five in which VASP ended in another spin state, and those in which it gave no value. In 58 tests of r²SCAN, PBEsol and RPBE on small cells, these settings gave forces within 0.5% of those at 600 eV with the default cores.", "doubts": ["Some of these results are doubtful; see the notes after them."], "charge": {"at_the_core": 0, "in_the_perfect_crystal": 1}, "binding_energy_eV": {"r²SCAN": 3.58, "HSE06": 3.29, "dielectric-dependent r²SCAN hybrid": 3.7}, "agreement": "All find attraction. They span 0.41 eV, or 12% of their mean size.", "by_charge": {"+2": {"r²SCAN at the core": "4 Al + 2 N at 2.46–3.00 Å, 1.0 μB", "r²SCAN in the perfect crystal": "not calculated"}, "+1": {"r²SCAN at the core": "4 Al + 1 N at 2.37–2.77 Å, 0.0 μB", "r²SCAN in the perfect crystal": "4 Al at 2.28–2.34 Å, 0.0 μB", "binding_eV": {"r²SCAN": 3.14, "HSE06": 3.1}}, "0": {"r²SCAN at the core": "4 Al + 1 N at 2.38–2.95 Å, 1.0 μB", "r²SCAN in the perfect crystal": "4 Al at 2.28–2.37 Å, 1.0 μB", "binding_eV": {"r²SCAN": 5.72, "HSE06": 5.72}}, "−1": {"r²SCAN at the core": "3 Al + 1 N at 2.38–2.83 Å, 0.0 μB", "r²SCAN in the perfect crystal": "not calculated"}, "−3": {"r²SCAN at the core": "changes the other dislocation's bonds, probably by passing carriers to it", "r²SCAN in the perfect crystal": "not calculated"}}, "charge_levels": {"about": "Transitions between the charges that count, in eV above the perfect crystal's valence edge, so with no shallow, hydrogen-like ones. HSE06 has only the charges that r²SCAN makes stable in or near its gap, at the core or in the crystal. The core's are given only within the window in which the clean core stays neutral, as judged by the clean array's bands and by opening or forming a bond to trap two carriers, with like trials of one. Here it's narrowed by a deeper trap, which separate runs found by relaxing a guest's charged form without the guest.", "r²SCAN": {"crystal's_gap": 4.91, "in_the_perfect_crystal": {"+1/0": 4.6}, "window": [0.9, 3.23], "at_the_core": {"+1/0": 2.02, "0/−1": 2.74}, "binding_eV_with_the_Fermi_level_at_the_window's_ends": [3.16, 4.85]}, "HSE06": {"crystal's_gap": 5.59, "in_the_perfect_crystal": {"+1/0": 5.23}, "window": [1.35, 3.78], "at_the_core": {"+2/+1": 1.39, "+1/0": 2.6, "0/−1": 3.2}, "binding_eV_with_the_Fermi_level_at_the_window's_ends": [3.14, 4.86]}}, "by_place": {"about": "r²SCAN's binding at each unlike place that it relaxed, with the charge +1 there and in the perfect crystal.", "columns": ["x from the core's middle (Å)", "y", "the clean site's volume (% over the crystal's)", "nearest atoms", "binding (eV)"], "rows": [[0.0, -3.7, 17.2, "4 Al + 1 N at 2.37–2.77 Å", 3.14], [-1.6, -3.1, 10.0, "4 Al + 2 N at 2.33–2.90 Å", 2.23], [9.2, 9.4, 0.0, "4 Al at 2.28–2.34 Å", 0.08, "between the dislocations"], [-1.4, 4.9, -8.1, "4 Al + 2 N at 2.29–2.85 Å", -0.23]]}, "structures_in_r²SCAN": {"about": "Of the main states. Atoms are given in Å from the guest, with z along the line, and at the core y normal to {1-100}. The crystal's nearest neighbours are 1.89 Å apart. A Löwdin charge depends on its basis, and suits only a comparison of the two places.", "clean_core": {"period_ang": 4.98, "in_4.98_ang_of_line": {"rings_of_3_4_5_or_7_atoms": {"4": 2}, "atoms_without_their_four_usual_neighbours": {"Al bonded to 3 N": 2, "N bonded to 3 Al": 2}}, "shortest_and_longest_bonds_ang": {"Al–N": [1.78, 2.21]}, "least_and_greatest_bond_angle_deg": [82, 145]}, "at_the_core": {"ang_from_the_core's_middle": 3.7, "side": "away from the extra half-plane (stretched)", "clean_site's_Voronoi_volume_percent_over_the_crystal's": 17.2, "clean_site's_neighbours": {"Al": 3}, "electron's_potential_energy_at_the_clean_site_over_the_far_atoms'_eV": -0.14, "nearest_atoms": "4 Al + 1 N at 2.38–2.95 Å", "ang_off_its_site": 0.38, "host_atoms_that_moved_over_0.3_bonds": 3, "Lowdin_charge_e": -0.17, "moment_added_to_the_cell_muB": 1.0, "guest's_Hirshfeld_moment_muB": 0.01, "atoms": ["Se 0.00 0.00 0.00", "Al -2.23 0.80 0.26", "Al -0.27 -2.21 0.85", "Al 1.88 0.85 1.53", "N 2.17 1.05 -1.41", "Al -0.56 -0.15 -2.89", "N -2.11 0.69 2.16", "N -0.32 -2.04 -2.46", "N 1.37 -3.00 0.43", "Al -0.19 -0.24 3.33"]}, "in_the_perfect_crystal": {"nearest_atoms": "4 Al at 2.28–2.34 Å", "ang_off_its_site": 0.06, "host_atoms_that_moved_over_0.3_bonds": 0, "Lowdin_charge_e": -0.15, "moment_added_to_the_cell_muB": 0.0, "charge_correction_eV": 0.06, "atoms": ["Se 0.00 0.00 0.00", "Al -1.85 1.07 0.79", "Al 1.85 1.07 0.79", "Al 0.00 -2.14 0.79", "Al 0.00 0.00 -2.34", "N 1.60 0.93 -2.51", "N 0.00 -1.85 -2.51", "N -1.60 0.93 -2.51", "Al 0.00 0.00 3.14", "N 3.19 0.01 0.07", "N -3.19 0.01 0.07", "N -1.60 2.75 0.07", "N 1.58 -2.76 0.07", "N 1.60 2.75 0.07", "N -1.58 -2.76 0.07", "N -1.59 0.92 2.63", "N 0.00 -1.84 2.63", "N 1.59 0.92 2.63"]}}, "notes_on_the_results": {"doubts": ["Atoms over two bonds from the defect moved by up to 0.6 Å, so the core has shifted or been rebuilt, and the value holds for one defect in each 10 Å of line."]}, "run_times": ["r²SCAN relaxation of the host alone in the dipole's cell, with a search for lower electronic states, in our DFT code (672 atoms): 486 s on 16 vCPUs (AMD EPYC).", "a search of a defect's sites and shapes, with the learned potential PET-MAD, 2 runs (672 atoms): 230 to 340 s each on 16 vCPUs (AMD EPYC).", "r²SCAN relaxation of the defect in the dipole's cell, with a search for lower electronic states, in our DFT code, 12 runs (672 atoms): 24 to 66 s each on one H100.", "relaxations with a learned potential, and not DFT, 8 runs (672 atoms): 5 to 26 s each on one shared H100.", "r²SCAN relaxation of the host after the guest has left, in the dipole's cell, with a search for lower electronic states, in our DFT code, 11 runs (672 atoms): 23 to 32 s each on one H100.", "HSE06 single point of the defect in the dipole's cell, with a search for lower electronic states, in our DFT code, 4 runs (672 atoms): 45 to 48 s each on one H100.", "HSE06 single point of the host alone in the dipole's cell, with a search for lower electronic states, in our DFT code (672 atoms): 36 s on one H200.", "r²SCAN relaxation of carriers that the clean core traps, in the dipole's cell, with a search for lower electronic states, in our DFT code, 10 runs (672 atoms): 602 to 3,922 s each on 16 vCPUs (AMD EPYC, Intel Xeon).", "HSE06 single point of carriers that the clean core traps, in the dipole's cell, with a search for lower electronic states, in our DFT code, 2 runs (672 atoms): 37 to 50 s each on one H200.", "r²SCAN relaxation of the host after the guest has left, in the dipole's cell, with a search for lower electronic states, in our DFT code (672 atoms): 1,086 s on 16 vCPUs (Intel Xeon).", "HSE06 single point of carriers that the clean core traps, in the dipole's cell, with a search for lower electronic states, in our DFT code, 4 runs (672 atoms): 1,436 to 2,015 s each on 32 vCPUs (Intel Xeon).", "dielectric-dependent r²SCAN hybrid single point of the defect in the dipole's cell, with a search for lower electronic states, in our DFT code (672 atoms): 60 s on one H100.", "dielectric-dependent r²SCAN hybrid single point of the host alone in the dipole's cell, with a search for lower electronic states, in our DFT code (672 atoms): 53 s on one H200.", "r²SCAN relaxation of the host alone in the perfect supercell, with a search for lower electronic states, in our DFT code (672 atoms): 371 s on 16 vCPUs (AMD EPYC).", "r²SCAN relaxation of the defect in the perfect supercell, with a search for lower electronic states, in our DFT code, 3 runs (672 atoms): 24 to 47 s each on one H100.", "HSE06 single point of the defect in the perfect supercell, with a search for lower electronic states, in our DFT code, 2 runs (672 atoms): 47 to 57 s each on one H100.", "HSE06 single point of the host alone in the perfect supercell, with a search for lower electronic states, in our DFT code (672 atoms): 45 s on one H200.", "dielectric-dependent r²SCAN hybrid single point of the defect in the perfect supercell, with a search for lower electronic states, in our DFT code (672 atoms): 60 s on one H100.", "dielectric-dependent r²SCAN hybrid single point of the host alone in the perfect supercell, with a search for lower electronic states, in our DFT code (672 atoms): 54 s on one H200."]}